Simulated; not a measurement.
{"formula": "K2Te2", "space_group": "P6_3/mmc", "property": "Seebeck coefficient against doping and temperature", "of": {"carriers": "electrons"}, "method": {"name": "Boltzmann equation at a constant relaxation time, on r²SCAN's bands with spin–orbit coupling and without rVV10", "program": "The DFT code and BoltzTraP2 26.3.1", "known_error": "In our tests on 18 doped crystals with gaps under 1 eV in r²SCAN, it missed 76 measured coefficients by 24 μV/K in the median, and nine in ten by under 100. Our checks add no k-points between the lines that a note describes, so a value can occasionally be off by several times what they show, above all where many bands cross near an edge, as in a supercell."}, "notes": ["Each mass is that of one parabolic band with as many electrons and the same conductivity or Seebeck coefficient. Those are of the electrons alone, and count the undoped crystal's own among them.", "The values without an axis are for grains of all orientations side by side.", "While one sign of carrier conducts, the coefficient depends on how the relaxation time changes with energy, and not on its length. The second set of values has scattering in proportion to the density of states, which in doped crystals missed measurements by more, nearly always falling short, and sometimes had the wrong sign.", "Doping only moves the Fermi level in the static crystal's bands, which is crude at 10²¹ per cm³. Phonon drag and polarons are left out, and whether the crystal can be so doped or so heated isn't calculated.", "The remaining notes are on the crystal's structure and ground state.", "A real form can lie above another if it is made at high pressure or temperature. DFT can also misrank two forms, as r²SCAN puts rutile above anatase, and hcp Co above bcc.", "Without spin–orbit coupling, a narrow gap in r²SCAN+rVV10 of a compound of Sb, Te, Hg or Tl can be too wide as well as too narrow.", "With spin–orbit coupling a gap in r²SCAN+rVV10 is usually too narrow, so it needn't be nearer the real one than the gap without."], "caution": "Some of these results are doubtful; see the notes after them.", "structure": {"cell": {"a": 5.557, "c": 12.147}, "sites": [["K", "2a", 0, 0, 0], ["K", "2c", "1/3", "2/3", 0.25], ["Te", "4f", "1/3", "2/3", 0.6342]], "relaxed_in": "r²SCAN+rVV10", "starting_structure": "a calculated one from the Materials Project"}, "values": {"net_doping_per_cm3": [1e+18, 1e+19, 1e+20, 1e+21], "seebeck_coefficient_microvolt_per_K": {"300 K": [-388, -200, -70, -34], "600 K": [-489, -296, -132, -66], "900 K": [-383, -361, -188, -95]}, "seebeck_coefficient_with_scattering_by_density_of_states_microvolt_per_K": {"300 K": [-332, -146, -28, null], "600 K": [-421, -228, -66, null], "900 K": [-381, -281, -104, null]}, "seebeck_coefficient_by_axis_microvolt_per_K": {"a": {"300 K": [-384, -196, -64, -18], "600 K": [-481, -288, -121, -36], "900 K": [-347, -344, -169, -53]}, "c": {"300 K": [-391, -204, -76, null], "600 K": [-498, -305, -142, null], "900 K": [-418, -377, -205, -117]}}, "conductivity_over_relaxation_time_1e18_per_ohm_m_s": {"300 K": [0.06, 0.58, 4.7, null], "600 K": [0.051, 0.5, 4.3, 25], "900 K": [0.068, 0.43, 3.8, 24]}, "conductivity_over_relaxation_time_by_axis_1e18_per_ohm_m_s": {"a": {"300 K": [0.048, 0.46, 3.5, 14], "600 K": [0.039, 0.38, 3.1, 13], "900 K": [0.05, 0.31, 2.6, 12]}, "c": {"300 K": [0.085, 0.83, 7.1, null], "600 K": [0.075, 0.74, 6.7, null], "900 K": [0.1, 0.67, 6.2, 47]}}, "undoped_seebeck_coefficient_microvolt_per_K": {"600 K": -201, "900 K": -180}, "undoped_seebeck_coefficient_with_scattering_by_density_of_states_microvolt_per_K": {"600 K": -380, "900 K": -294}, "undoped_seebeck_coefficient_by_axis_microvolt_per_K": {"a": {"600 K": -120, "900 K": -127}, "c": {"600 K": -299, "900 K": -235}}, "undoped_conductivity_over_relaxation_time_1e18_per_ohm_m_s": {"600 K": 0.0024, "900 K": 0.047}, "undoped_conductivity_over_relaxation_time_by_axis_1e18_per_ohm_m_s": {"a": {"600 K": 0.002, "900 K": 0.036}, "c": {"600 K": 0.0033, "900 K": 0.069}}, "undoped_carriers_of_each_sign_per_cm3": {"600 K": 3.1e+16, "900 K": 7.3e+17}, "fermi_level_above_the_conduction_band_bottom_eV": {"300 K": [-0.05, 0.02, 0.15, 0.45], "600 K": [-0.16, -0.04, 0.12, 0.43], "900 K": [-0.28, -0.13, 0.08, 0.4]}, "conductivity_mass_in_electron_masses": {"300 K": [0.47, 0.48, 0.6, null], "600 K": [0.55, 0.56, 0.66, 1.1], "900 K": [0.66, 0.66, 0.74, 1.2]}, "seebeck_mass_in_electron_masses": {"300 K": [0.44, 0.45, 0.52, 1.1], "600 K": [0.49, 0.49, 0.55, 1.1], "900 K": [0.56, 0.57, 0.62, 1.1]}, "highest_power_factor_over_relaxation_time_1e10_W_per_m_K2_s": {"300 K": null, "600 K": 11, "900 K": 21}, "doping_at_that_power_factor_per_cm3": {"300 K": null, "600 K": 1e+21, "900 K": 1e+21}, "seebeck_coefficient_at_that_power_factor_microvolt_per_K": {"300 K": null, "600 K": -66, "900 K": -95}, "with_a_coefficient_of_at_least_100_microvolt_per_K": {"highest_power_factor_over_relaxation_time_1e10_W_per_m_K2_s": {"300 K": null, "600 K": 7.5, "900 K": 20}, "doping_at_that_power_factor_per_cm3": {"300 K": null, "600 K": 1e+20, "900 K": 8e+20}, "seebeck_coefficient_at_that_power_factor_microvolt_per_K": {"300 K": null, "600 K": -126, "900 K": -101}}, "gap_of_these_bands_eV": 0.73}, "ground_state": {"method": "r²SCAN+rVV10", "program": "dft", "energy_above_hull_meV_per_atom": 17, "magnetic_order": "none"}, "notes_on_the_results": {"notes": ["The undoped crystal's own electrons and holes change the coefficient by 10 μV/K or more up to 10¹⁸ per cm³ at 900 K, and the second set's often at heavier doping and lower temperature too. Those values hang on the gap, and on giving electrons and holes the same relaxation time. r²SCAN usually makes a gap too narrow. HSE06 gives these bands a gap of 1.19 eV.", "The bands have a gap of 0.73 eV, against a gap of 0.97 eV without spin–orbit coupling.", "The sums count the calculated bands' states within 1.2 eV of the band edges, with BoltzTraP2's limit on the Fermi function's argument (fd._FD_XMAX) set to 60. For the second set, our script finds the mean squared velocity at each energy in bins of 0.005 meV, on up to eight randomly shifted k-meshes.", "BoltzTraP2 interpolated the bands from 112 k-points that symmetry leaves distinct, and misses further points near the edges by about 1 meV. The crystal's lattice planes lie up to 12.1 Å apart, so each k-point near a band edge was put on a line of 12 across the zone, at right angles to those planes. As a check, the sums were repeated with lines of half as many, and with a Fourier series that is smoother from one line to the next, each time with other random shifts. That changes the given tables of Seebeck coefficients and conductivities by 5% or less, with a coefficient's size taken as at least 86 μV/K and at most 500. Any that it changes by over 5%, or doesn't give, is null, as is an axis's coefficient wherever its conductivity is. So is any mass or power factor that rests on one, or itself changes by over 10%, or whose best doping isn't settled.", "The undoped values hang on the gap, and the coefficient above all on the assumption that electrons and holes have the same relaxation time. At 600 K they hold only for a perfect crystal, since a real one's defects can outnumber so few carriers. At 300 K so few carriers cross the gap that they aren't given.", "The highest power factor is sought among the dopings of 10¹⁷ to 10²¹ per cm³ that give the coefficient the carriers' own sign, and leave the Fermi level within 0.5 eV of the gap. At 600 and 900 K it is still rising at one of those limits. At 600 and 900 K its coefficient is under 100 μV/K in size, so the carriers' own conduction of heat would leave a poor thermoelectric.", "The remaining notes are on the crystal's structure and ground state.", "The crystal lies 17 meV per atom above another structure of this formula, one built by analogy with a form of RbTe, in space group Pbam."]}, "run_times": {"this_property": ["r²SCAN single point, 2 runs (8 atoms): 7 s (32 k-points) and 8 s (147 k-points) on 4 vCPUs (AMD EPYC).", "r²SCAN single point with band energies, 2 runs (8 atoms, 108 k-points): 11 s (bands at 3 k-points) and 19 s (bands at 60 k-points) on 4 vCPUs (AMD EPYC).", "r²SCAN+SOC single point with band energies, 3 runs (8 atoms, 81 k-points): from 7 s (bands at 13 k-points) to 14 s (bands at 30 k-points) on 16 vCPUs (AMD EPYC), summing to 30 s.", "r²SCAN+SOC single point with band energies (8 atoms, 81 k-points, bands at 79 k-points): 2.3 min on 4 vCPUs (Intel Xeon).", "BoltzTraP2, band interpolation and Boltzmann transport, 3 runs (8 atoms, 6 bands): from 12 s to 16 s (both of those: 112 irreducible k-points) on 4 vCPUs (Intel Xeon), summing to 42 s.", "Together these used 23 vCPU-minutes."]}}